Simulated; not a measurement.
{"formula": "Ca3AuIn3Sn2", "space_group": "P-62m", "property": "Mössbauer parameters", "of": {"nucleus": "197Au"}, "method": {"name": "r²SCAN", "program": "dft", "known_error": "Those of linear gold(I) were 11 to 38% too small, and those of square-planar gold(III) up to 1.9 mm/s off, most of all where the measured one is near zero."}, "notes": ["Spin–orbit coupling is left out, which can move the gradients at and beside Au, In and Sn. In our tests it moved some heavy elements' by next to nothing, and Bi's in Bi₂Se₃ by over half.", "The line was fitted to shifts from −1.47 to +2.45 mm/s, so one outside that range may be further off."], "values": {"sites": {"Au": {"isomer_shift_mm_per_s": null, "quadrupole_splitting_mm_per_s": -0.16, "Vzz_1e21_V_per_m2": -1.49, "asymmetry": 0, "Vzz_axis": "along c"}}}, "structure": {"cell": {"a": 7.665, "c": 4.587}, "sites": [["Ca", "3f", 0.4062, 0, 0], ["Au", "1a", 0, 0, 0], ["In", "3g", 0.761, 0, 0.5], ["Sn", "2d", "1/3", "2/3", 0.5]], "relaxed_in": "r²SCAN", "starting_structure": "a guess, made by putting other elements into a known structure and scaling its cell"}, "ground_state": {"method": "r²SCAN", "program": "dft", "energy_above_hull_meV_per_atom": 0, "magnetic_order": "none"}, "notes_on_the_results": {"notes": ["The parameters are for atoms at rest. Velocities are for the γ ray of 77.3 keV. The splitting has the sign of eQVzz, for the ground level's tabulated quadrupole moment Q of +547 mb (Stone, IAEA, INDC(NDS)-0833, 2021).", "At Au the isomer shift comes out as +3.39 mm/s.", "At Au, a coarser mesh of k-points changes the quadrupole splitting by 0.04 mm/s.", "By Löwdin's projections in the DFT code, Au's d orbitals hold 9.60 electrons, and dxy + dx²−y² − (dxz + dyz)/2 − dz² is +0.05, with z along the axis of Vzz. These counts move charge from anions to cations, so they compare only between sites with like neighbours, and to about 0.03 electron. A positive imbalance makes Vzz more positive, but uneven p orbitals, which aren't counted, often outweigh it.", "The isomer shift is against a source in Pt, from the density at the nucleus by a straight line that is fitted to the measured shifts of 12 sites. It misses those by nearly a fifth of their range, so the shift isn't given as a value."]}, "run_times": {"this_property": ["r²SCAN single point with electric field gradients (9 atoms, 2,178 k-points): 2.2 min on 4 vCPUs (Intel Xeon).", "r²SCAN single point with electric field gradients on a coarser k-mesh as a check (9 atoms, 1,134 k-points): 66 s on 4 vCPUs (Intel Xeon).", "r²SCAN single point (9 atoms, 539 k-points): 39 s on 4 vCPUs (AMD EPYC).", "Together these used 16 vCPU-minutes."]}}